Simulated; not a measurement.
{"formula": "KVBr2F4", "space_group": "C2/m", "property": "effective masses", "method": {"name": "r²SCAN+rVV10 without spin–orbit coupling or phonons, as the bare bands' conductivity masses, averaged over each edge's carriers at 300 K", "program": "The DFT code and BoltzTraP2 26.3.1"}, "notes": ["A carrier's mass is the harmonic mean over directions.", "The distance to the next band is the least at one k-point, among the states within 0.1 eV of the edge.", "Coordinates of k are in the reciprocal axes of the conventional cell."], "caution": "Some of these results are doubtful; see the notes after them.", "values": {"electron_mass_mₑ": 6.0, "electron_masses_by_direction_mₑ": {"at 5° from a": 2.8, "along b": 9.5, "at 5° from the normal to the ab plane": 22}, "electron_density_of_states_mass_mₑ": 15, "effective_density_of_conduction_states_at_300_K_per_cm3": 1.4e+21, "conduction_bottom_at": "zone-boundary point k = (0, 0, 0.5)", "distance_to_the_next_conduction_band_eV": 0.01, "hole_mass_mₑ": 4.0, "hole_masses_by_direction_mₑ": {"at 3° from a": 3.0, "along b": 3.7, "at 3° from the normal to the ab plane": 6.6}, "hole_density_of_states_mass_mₑ": 8.5, "effective_density_of_valence_states_at_300_K_per_cm3": 6.3e+20, "valence_top_at": "zone-boundary point k = (0, 0, 0.5)", "distance_to_the_next_valence_band_eV": 0.27}, "structure": {"cell": {"a": 10.761, "b": 5.866, "c": 5.652, "beta": 118.41}, "sites": [["K", "2a", 0, 0, 0], ["V", "2d", 0, 0.5, 0.5], ["Br", "4i", 0.3296, 0, 0.6669], ["F", "8j", 0.0984, 0.2837, 0.7384]], "relaxed_in": "r²SCAN+rVV10", "starting_structure": "a calculated one, made by putting other elements into a structure from the Materials Project or the Crystallography Open Database and relaxing it with the learned potential PET-OMat"}, "ground_state": {"method": "r²SCAN+rVV10", "program": "dft", "energy_above_hull_meV_per_atom": 100, "magnetic_order": "none"}, "notes_on_the_results": {"notes": ["The remaining notes are on the crystal's structure and ground state.", "The crystal's strongest bonds, judged by their lengths, formed layers before its relaxation, and now form a three-dimensional network.", "At its size, the gap in r²SCAN+rVV10 is typically 20 to 40% too narrow, by our tests, and can be under half the real one."], "on_the_method": {"known_error": "We have no test on bands as narrow as its electrons' and holes', whose masses depend strongly on the functional, and whose real carriers often hop as small polarons."}}, "run_times": {"this_property": ["r²SCAN+rVV10 single point with band energies, 4 runs (8 atoms, 60 k-points): from 9 s (bands at 291 k-points) to 14 s (bands at 320 k-points) on 16 vCPUs (Intel Xeon), summing to 47 s.", "r²SCAN+rVV10 single point with band energies, 2 runs (8 atoms, 60 k-points): 9 s (bands at 1 k-point) and 13 s (bands at 46 k-points) on 4 vCPUs (Intel Xeon).", "BoltzTraP2, band interpolation and Boltzmann transport (8 atoms, 5 bands, 421 irreducible k-points): 10 s on 4 vCPUs (AMD EPYC).", "Together these used 15 vCPU-minutes."]}}